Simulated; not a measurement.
{"formula": "Ca2Au4ZnGa3", "space_group": "P-4m2", "property": "relaxed structure and formation energy", "method": {"name": "r²SCAN", "program": "our DFT code", "known_error": "On alloys and other crystals with few anions or none in our tests, it missed measured formation enthalpies by 0.05 eV per atom and volumes by 1.5% on average. Its competing phases and elements may have used any of our builds. Put on one zero, their energies agreed within 0.13 meV per atom in nine of ten, but about one magnetic run in fifty ended in another state."}, "notes": ["A learned potential took the relaxation's first steps, and DFT finished it. No distortion of lower symmetry was looked for, except any that an order of spins or orbitals brings, so the crystal may be unstable against one.", "The values with spin–orbit coupling rest on a further run, with no atom moved. All the others leave it out. In our tests on six compounds, our DFT code and VASP differed by 0.01 eV per atom on average in the coupling's effect on the formation energy.", "The hull is built from a list of measured and predicted phases of these elements, in the same method. Most of those were relaxed by a learned potential and then loosely by DFT, which in a few left the potential's cell as it was.", "In our tests the cohesive energies of 22 transition metals missed by 0.4 eV per atom on average, and a compound carries its elements' errors in proportion.", "The states at the Fermi level are averaged over about 0.1 eV.", "A label such as Au1 counts that element's sites, in the structure's order.", "The formation energy is relative to fcc Ca, fcc Au, hcp Zn and α-Ga.", "Our list of phases has no other structure of this formula, so none was compared."], "structure": {"cell": {"a": 4.333, "c": 10.761}, "sites": [["Ca", "2g", 0, 0.5, 0.2494], ["Au", "1a", 0, 0, 0], ["Au", "1b", 0.5, 0.5, 0], ["Au", "2g", 0, 0.5, 0.6354], ["Zn", "1c", 0.5, 0.5, 0.5], ["Ga", "1d", 0, 0, 0.5], ["Ga", "2g", 0, 0.5, 0.868]], "relaxed_in": "r²SCAN", "before_relaxation": {"source": "a calculated one from the Alexandria database", "space_group": "P-4m2", "cell": {"a": 4.365, "c": 10.974}, "sites": [["Ca", "2g", 0, 0.5, 0.2485], ["Au", "1a", 0, 0, 0], ["Au", "1b", 0.5, 0.5, 0], ["Au", "2g", 0, 0.5, 0.6371], ["Zn", "1c", 0.5, 0.5, 0.5], ["Ga", "1d", 0, 0, 0.5], ["Ga", "2g", 0, 0.5, 0.8673]]}}, "values": {"formation_energy_eV_per_atom": -0.59, "energy_above_hull_meV_per_atom": 2, "cohesive_energy_eV_per_atom": 3.38, "band_gap_eV": 0.0, "states_at_fermi_level_per_eV_per_atom": 0.44, "unenhanced_sommerfeld_coefficient_mJ_per_K2_per_mol_of_atoms": 1.04, "density_g_per_cm3": 9.39, "volume_Å3_per_atom": 20.21, "magnetic_order": "none", "formation_energy_with_spin_orbit_eV_per_atom": -0.61, "band_gap_with_spin_orbit_eV": 0.0, "states_at_fermi_level_with_spin_orbit_per_eV_per_atom": 0.44, "dimensions_of_bonding": 3, "is_polar": false, "nearest_neighbours_Å": {"Au–Ga": 2.5, "Au–Zn": 2.61, "Ca–Au": 3.31}, "neighbours": {"Ca": "8 Au (4 at 3.31 and 4 at 3.45 Å), 6 Ga (4 at 3.31 and 2 at 3.46 Å) and 2 Zn at 3.46 Å", "Au1 and Au2": "4 Ga at 2.59 Å, 4 Au at 3.06 Å and 4 Ca at 3.45 Å [distorted cuboctahedron]", "Au3": "3 Ga (1 at 2.50 and 2 at 2.61 Å), 2 Zn at 2.61 Å and 4 Ca at 3.31 Å", "Zn": "4 Au at 2.61 Å, 4 Ga at 3.06 Å and 4 Ca at 3.46 Å [distorted cuboctahedron]", "Ga1": "4 Au at 2.61 Å, 4 Zn at 3.06 Å and 4 Ca at 3.46 Å [distorted cuboctahedron]", "Ga2": "5 Au (1 at 2.50 and 4 at 2.59 Å) and 4 Ca at 3.31 Å"}, "lowest_mixture_of_other_formulas": [{"formula": "CaAu2Ga2", "space_group": "P4/nmm", "share_of_atoms": 0.639, "formation_energy_eV_per_atom": -0.605, "structure_is_by_analogy": true}, {"formula": "Ca3Au4Ga4", "space_group": "Immm", "share_of_atoms": 0.122, "formation_energy_eV_per_atom": -0.697, "structure_is_from": "Alexandria"}, {"formula": "Ca2Au6Zn3", "space_group": "R-3c", "share_of_atoms": 0.122, "formation_energy_eV_per_atom": -0.567, "structure_is_by_analogy": true}, {"formula": "CaAu2Zn4", "space_group": "P4_2/mnm", "share_of_atoms": 0.117, "formation_energy_eV_per_atom": -0.439, "structure_is_from": "Alexandria"}], "energy_above_that_mixture_meV_per_atom": 2}, "notes_on_the_results": {"notes": ["The relaxed crystal is itself among the listed phases, one from Alexandria.", "No lower state came from starting with parallel spins."]}, "run_times": {"relaxation_and_ground_state": ["The learned potential PET-MAD, first guess at the structure, which DFT may not use (10 atoms): 22 s on 4 vCPUs (AMD EPYC).", "Our DFT code, r²SCAN single point, 5 runs (10 atoms): from 16 s (192 k-points, light settings) to 31 s (432 k-points) on 4 vCPUs (AMD EPYC), summing to 1.9 min.", "Our DFT code, r²SCAN relaxation (10 atoms, 196 k-points, 9 steps): 22 s on 16 vCPUs (AMD EPYC).", "Our DFT code, r²SCAN single point with band energies (10 atoms, 256 k-points, bands at 121 k-points): 21 s on 16 vCPUs (AMD EPYC).", "Our DFT code, r²SCAN single point with density of states (10 atoms, 147 k-points, 1,176-point k-mesh for the density of states): 17 s on 16 vCPUs (AMD EPYC).", "Our DFT code, r²SCAN+SOC single point with density of states (10 atoms, 147 k-points, 1,176-point k-mesh for the density of states): 46 s on 16 vCPUs (AMD EPYC).", "Together these used 37 vCPU-minutes."]}}